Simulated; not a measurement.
{"formula": "Ra2NiF6", "space_group": "I4/mmm", "property": "magnetic ground state among collinear orders", "method": {"name": "r²SCAN+U (U = 2.4 eV on Ni)", "program": "dft", "known_error": "On oxides and halides with a U in our tests, it told rightly whether a magnet has a net moment or is an antiferromagnet in 158 of 184, missed measured ordered moments by 0.3 μB on average, and gave an order to 10 of 11 that really have none."}, "notes": ["The moments are spins alone, and a site's is that within a sphere whose radius is about 0.4 of its atom's shortest bond.", "The values with spin–orbit coupling rest on a further run, with no atom moved and the spins started along c. All the others leave it out.", "Rough estimates, from structures that learned potentials relaxed, put some other structures of this formula higher, and DFT didn't calculate them.", "Nearly all the compounds of Ra from which the hull is built are copies of like elements' compounds, so a missing competing phase is likelier than usual.", "In our tests on five chlorides and bromides, the gap in r²SCAN with a U was up to 1.5 eV too narrow. We have tested no fluoride, whose gap may be several eV too narrow."], "caution": "Some of these results are doubtful; see the notes after them.", "values": {"magnetic_order": "antiferromagnetic", "kind_of_order_is_decided_in_this_method": true, "net_moment_μB_per_formula_unit": 0.0, "site_moments_μB": {"Ni": [1.72, -1.72]}, "with_spin_orbit": {"sizes_of_spin_moments_μB": {"Ni": 1.72}}, "without_it_on_the_same_k_points": {"sizes_of_spin_moments_μB": {"Ni": 1.72}}, "list_of_orders": [{"order": "the ground state's order (spins opposed in all of the Ni–Ni pairs at 4.14 Å and half at 8.78 Å)", "energy_meV_per_magnetic_atom": -44}, {"order": "spins opposed in half of the Ni–Ni pairs at 4.14 Å and half at 8.78 Å", "energy_meV_per_magnetic_atom": -22}, {"order": "spins opposed in none of the Ni–Ni pairs at 4.14 Å and all at 8.78 Å", "energy_meV_per_magnetic_atom": -0.2}, {"order": "parallel spins", "energy_meV_per_magnetic_atom": 0}]}, "structure": {"cell": {"a": 4.145, "c": 16.558}, "sites": [["Ra", "4e", 0, 0, 0.3523], ["Ni", "2a", 0, 0, 0], ["F", "4c", 0, 0.5, 0], ["F", "4d", 0, 0.5, 0.25], ["F", "4e", 0, 0, 0.117]], "relaxed_in": "r²SCAN+U (U = 2.4 eV on Ni)", "starting_structure": "a guess, made by putting other elements into another crystal's structure, with its cell estimated from like compounds, by learned potentials and a fit to DFT's volumes"}, "ground_state": {"method": "r²SCAN+U", "program": "dft", "energy_above_hull_meV_per_atom": 0}, "notes_on_the_results": {"notes": ["By their coarse meshes of k-points, the list's energies can be several meV off.", "Spins are opposed in all of the Ni–Ni pairs at 4.14 Å and in none at 5.86 Å. The spins form alternating (110) layers, 2.9 Å apart. The pairs that F bridges at over 140° are Ni–F–Ni at 4.14 Å (180°), all opposed.", "This is the lowest state found from five collinear starts. The list's distances and energies, per Ni, are from rougher runs with fewer k-points, on the structure relaxed from parallel spins. With the full k-points, and relaxed only where that promised a gain, this state lies 44 meV per Ni below parallel spins. Relaxing this order promised next to no gain, so its structure is the one to which the parallel start relaxed. The list leaves out the state without moments, which lies at +2242."]}}